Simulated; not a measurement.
{"formula": "ScInO3", "space_group": "Pnma", "property": "lattice thermal conductivity", "of": {"temperature_K": 300}, "method": {"name": "harmonic phonons by finite displacements in r²SCAN", "program": "Our DFT code for the forces and phonopy 4.13 for the interpolation, with our own scripts for the force constants and sums", "known_error": "In our tests of r²SCAN, 11 of 136 crystals with a measured structure had an imaginary mode, and in 7 crystals whose lowest mode was at 20i to 73i cm⁻¹, VASP's lay within 9 cm⁻¹ of it."}, "notes": ["The remaining notes are on the crystal's structure and ground state.", "The gap in r²SCAN is typically 20 to 30% too narrow, by our tests."], "caution": "Some of these results are doubtful; see the notes after them.", "values": {"conductivity_W_per_m_K": null}, "structure": {"cell": {"a": 5.539, "b": 8.197, "c": 5.263}, "sites": [["Sc", "4c", 0.0527, 0.25, 0.4791], ["In", "4a", 0, 0, 0], ["O", "4c", 0.4036, 0.25, 0.6642], ["O", "8d", 0.1839, 0.5872, 0.6797]], "relaxed_in": "r²SCAN", "starting_structure": "a guess, made by putting other elements into a known structure and scaling its cell"}, "ground_state": {"method": "r²SCAN", "program": "our DFT code", "energy_above_hull_meV_per_atom": 141, "magnetic_order": "none"}, "notes_on_the_results": {"notes": ["No conductivity was calculated, since the Boltzmann equation needs every phonon to be real.", "There are imaginary modes at 5 of the 8 wavevectors that were calculated. The lowest calculated mode is 139i cm⁻¹ at Γ. It has 85% of its kinetic energy on O. O moves furthest. So the crystal would distort at 0 K, unless zero-point motion prevents it. Heat can make such a structure stable, which harmonic phonons can't show.", "The remaining notes are on the crystal's structure and ground state.", "Another structure of this formula, one from OQMD in space group R-3, lies 103 meV per atom below the crystal."]}, "run_times": {"this_property": ["Our DFT code, r²SCAN single point, 21 runs (20 atoms, 64 k-points): 22 to 50 s each on 4 vCPUs, summing to 14 min.", "Our DFT code, r²SCAN single point, 60 runs (40 atoms, 32 k-points): 18 to 41 s each on 16 vCPUs (AMD EPYC), summing to 24 min.", "Our DFT code, r²SCAN DFPT permittivity and Born charges with their ground state (20 atoms, 36 k-points, further k-points of its own for the field's response): 20 s on 16 vCPUs (AMD EPYC).", "phonopy, phonon spectrum and thermal properties from given force constants (20 atoms): 4 s on 4 vCPUs (AMD EPYC).", "phonopy, phonon density of states from given force constants (20 atoms): 2 s on 4 vCPUs (AMD EPYC).", "Together these used 7.4 vCPU-hours."]}}